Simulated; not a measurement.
{"formula": "Ca2Cr2O5", "space_group": "Ima2", "property": "band gap and magnetic moments under pressure", "method": {"name": "r²SCAN+U (U = 1 eV on Cr), from cells of slightly less and more volume with the shape and atoms relaxed, at 0 K", "program": "dft", "known_error": "In our tests of r²SCAN on nine mostly stiff crystals without moments, the gap's dE/d ln V was on average 1.0 eV from the measured one and its dE/dP 7 meV per GPa, though a soft crystal's error per GPa can be many times that, and those tests say nothing of a magnet's slopes."}, "notes": ["The remaining notes are on the crystal's structure and ground state.", "In our tests on oxides, the gap in r²SCAN with a U missed measured ones by 0.5 eV on average, and was about as often too wide as too narrow.", "r²SCAN+U can choose the wrong magnetic order, or give one to a crystal that really has none."], "caution": "Some of these results are doubtful; see the notes after them.", "structure": {"cell": {"a": 14.945, "b": 5.521, "c": 5.341}, "sites": [["Ca", "8c", 0.1039, 0.0213, 0], ["Cr", "4a", 0, 0, 0.4953], ["Cr", "4b", 0.25, 0.5663, 0.0489], ["O", "4b", 0.25, 0.6197, 0.4026], ["O", "8c", 0.013, 0.7483, 0.2466], ["O", "8c", 0.1357, 0.0576, 0.4856]], "relaxed_in": "r²SCAN+U (U = 1 eV on Cr)", "starting_structure": "a calculated one from the Materials Project"}, "values": {"gap_slope_with_pressure_meV_per_GPa": null, "gap_slope_with_log_volume_eV": null, "least_direct_gap_slope_with_log_volume_eV": 0.95, "log_moment_slope_with_log_volume": 0.17, "hydrostatic_bulk_modulus_GPa": 139}, "ground_state": {"method": "r²SCAN+U", "program": "dft", "energy_above_hull_meV_per_atom": 157, "band_gap_eV": 1.1, "magnetic_order": "antiferromagnetic"}, "notes_on_the_results": {"notes": ["With 2% less and more volume (steps of 0.02 in ln V), and the shape and atoms relaxed, in the same magnetic order, the pressure changes by +2.91 and −2.66 GPa, which is a bulk modulus of 139 GPa. Each 1% of volume changes a by 0.29%, b by 0.30% and c by 0.41%.", "The r²SCAN+U gap changes by −78 meV when squeezed and by +53 meV when stretched. Those make no single slope, as the top of the valence bands moves to another k-point when stretched. The squeezed side alone gives a dE/d ln V of 3.92 eV and the stretched side 2.66, and neither counts as a result.", "The least direct gap changes by −20 meV when squeezed and by +18 meV when stretched, so its dE/d ln V is 0.95 eV and its dE/dP is −6.8 meV per GPa.", "The integral of the spin density's size, which is 0.66 μB per atom, changes by −0.34% when squeezed and by +0.34% when stretched, so d ln m/d ln V is 0.17.", "A slope of under 1 eV in the volume is within the method's error, so even its sign is unsure."]}, "run_times": {"this_property": ["r²SCAN+U relaxation in a fixed cell, 6 runs (36 atoms, 100 k-points, spin-polarised): from 55 s (2 steps) to 1.9 min (4 steps) on 16 vCPUs (AMD EPYC), summing to 8.9 min.", "r²SCAN+U single point with band energies, 3 runs (36 atoms, 100 k-points, spin-polarised): from 78 s to 96 s (both of those: bands at 49 k-points) on 16 vCPUs (AMD EPYC), summing to 4.2 min.", "Together these used 3.5 vCPU-hours."]}}